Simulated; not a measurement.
{"formula": "Ba6AuBi2I3", "space_group": "C2/m", "property": "orbital make-up of the electronic states", "method": {"name": "r²SCAN+rVV10, with Löwdin's projections of the states", "program": "our DFT code", "known_error": "In our tests on 61 crystals, our DFT code and VASP agreed within 0.05 eV on a centre and 1 point on a share nine times in ten, but another choice of orbitals often changes a share by 10 to 60% of itself, and typically moves a centre by 0.1 eV, or by 0.3 for an early metal's d and 0.7 for a metal's p."}, "notes": ["Our DFT code projects the states on free atoms' orbitals, made orthogonal by Löwdin's method, and our own script averages over energy, so counts and shares are approximate.", "A shell's centre is the mean energy of the middle 80% of its filled states, over all its element's atoms, and its marks are the means around their 10% and 90% points. Its count includes its share of the bonds, so a formally empty shell has one too.", "Energies are from the valence-band top, and states are counted down to −12 eV, or −17 for Ba 5p, Bi 6s, Bi 6p and I 5p. A shell may have gaps between its marks, so its centre is a mean and needn't be a level. Weight in a distant band can pull a mark far out, and the centre too.", "The shares of the highest filled and the lowest empty state are means over any states that are degenerate with them. Those within 0.3 eV can differ, since a flatter band nearby can outweigh that state.", "The rest of the states lies in shells that aren't named, such as most elements' outer s, or in no orbital, as between the atoms. Most metals' empty p shells aren't projected on, so their neighbours' counts and shares take in part of that weight.", "The empty d shell of Ba is projected on for the shares, and not for the counts.", "The d shell of Ba is wide enough to take in part of the neighbours' states, so its weight in the filled states can be too high.", "These states are calculated without spin–orbit coupling, which would split Au 5d, Ba 5p, Bi 6p and I 5p.", "The remaining notes are on the crystal's structure and ground state.", "The ground state's band edges weren't searched for again with spin–orbit coupling, so its gap with that may be too wide. The ground state's two gaps alone don't show whether spin–orbit coupling has inverted the bands.", "Without spin–orbit coupling, the gap in r²SCAN+rVV10 of a compound of Pb, Bi or Po can be far wider than the real one, as it is in PbTe and Bi₂Te₃.", "r²SCAN+rVV10 can choose the wrong magnetic order, or give one to a crystal that really has none."], "values": {"filled_shells": {"Ba 5p": {"electrons_per_atom": 6.0, "centre_eV": -14.55, "lower_mark_eV": -14.8, "upper_mark_eV": -14.3}, "Au 5d": {"electrons_per_atom": 9.8, "centre_eV": -4.61, "lower_mark_eV": -4.8, "upper_mark_eV": -4.4}, "Bi 6s": {"electrons_per_atom": 1.8, "centre_eV": -10.12, "lower_mark_eV": -10.9, "upper_mark_eV": -10.1}, "Bi 6p": {"electrons_per_atom": 5.0, "centre_eV": -1.62, "lower_mark_eV": -2.2, "upper_mark_eV": -1.3}, "I 5p": {"electrons_per_atom": 5.7, "centre_eV": -4.97, "lower_mark_eV": -5.3, "upper_mark_eV": -4.6}}, "shares_within_0.3_eV_of_the_valence_band_top_percent": {"Ba 5d": 64, "Bi 6p": 5, "I 5p": 2, "the rest": 28}, "shares_within_0.3_eV_of_the_conduction_band_bottom_percent": {"Ba 5d": 84, "Bi 6p": 2, "Au 5d": 1, "I 5p": 1, "the rest": 12}, "shares_of_the_highest_filled_state_percent": {"Ba 5d": 69, "Bi 6p": 4, "I 5p": 2, "Au 5d": 1, "the rest": 25}, "shares_of_the_lowest_empty_state_percent": {"Ba 5d": 93, "Au 5d": 2, "the rest": 5}}, "structure": {"cell": {"a": 21.787, "b": 5.016, "c": 10.098, "beta": 104.92}, "sites": [["Ba", "4i", 0.1501, 0, 0.0905], ["Ba", "4i", 0.1733, 0, 0.5709], ["Ba", "4i", 0.5004, 0, 0.7729], ["Au", "2a", 0, 0, 0], ["Bi", "4i", 0.338, 0, 0.669], ["I", "2c", 0, 0, 0.5], ["I", "4i", 0.3261, 0, 0.1618]], "relaxed_in": "r²SCAN+rVV10", "starting_structure": "a calculated one from the Alexandria database"}, "ground_state": {"method": "r²SCAN+rVV10", "program": "our DFT code", "energy_above_hull_meV_per_atom": 29, "magnetic_order": "antiferromagnetic"}, "notes_on_the_results": {"notes": ["The highest energy at which Ba 5p holds most of the states is −14.13 eV, and the next band begins 3.90 eV above that."]}, "run_times": {"this_property": ["Our DFT code, r²SCAN+rVV10 single point with density of states, 2 runs (24 atoms, 4×4×4 k-mesh, 252-point k-mesh for the density of states, spin-polarised): 8.8 to 10 min each on 16 vCPUs (Intel Xeon).", "Of these, the runs added for the analysis of the shells (methods run: r²SCAN+rVV10) used 2.3 vCPU-hours.", "Of these, the runs added for the analysis of the band edges (methods run: r²SCAN+rVV10) used 2.8 vCPU-hours.", "A calculation may also rest on runs that weren't added for it."]}}